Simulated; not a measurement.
{"formula": "K2Se", "space_group": "Fm-3m", "property": "the band gap as a Kohn–Sham gap plus an explicit derivative discontinuity", "method": {"name": "the GLLB-SC potential, starting from the crystal as relaxed in r²SCAN+rVV10", "program": "GPAW 26.7.0", "run_in": "GLLB-SC", "in_general": "Kuisma and colleagues' potential (2010) models exact exchange, and jumps when an electron is added. It runs self-consistently on the ground state's structure, in any antiferromagnetic order, without spin–orbit coupling. Against measured gaps (Tran and Blaha's list, 2017), at measured cells, ours err by 0.35 eV without bias for 29 common s–p semiconductors. They average 0.8 eV too high for 19 wide-gap insulators, and 0.9 too low for four copper(I) compounds. GPAW gives the levels and the discontinuity, and our own scripts find the band edges. Any check in JDFTx uses pseudopotentials from an atomic solver of our own, since it can't read GPAW's files."}, "structure": {"cell": {"a": 7.628}, "sites": [["K", "8c", 0.25, 0.25, 0.25], ["Se", "4a", 0, 0, 0]], "relaxed_in": "r²SCAN+rVV10", "starting_structure": "a measured one from the Crystallography Open Database"}, "values": {"band_gap_in_GLLB-SC_in_eV": 5.54, "excess_of_the_least_direct_gap_over_the_band_gap_in_GLLB-SC_in_eV": 0.12}, "notes_on_the_results": {"notes": ["Band gap in GLLB-SC, by GPAW, on the structure that r²SCAN+rVV10 gave: 5.54 eV, indirect, from X to Γ. The least direct gap is 5.66 eV, at Γ.", "The Kohn–Sham levels lie 3.42 eV apart, and the derivative discontinuity raises the empty ones by 2.12 eV.", "Band gap in r²SCAN+rVV10 itself, by our DFT code in the ground state: 2.49 eV, indirect, from X to Γ."]}, "run_times": {"this_calculation": ["GPAW, GLLB-SC ground state and band-edge search (3 atoms, 5×5×5 k-mesh): 30 s on 16 vCPUs (AMD EPYC)."]}}